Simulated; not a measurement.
{"formula": "NaCoZr2F11", "space_group": "C2/m", "property": "a calculation that gave no result", "of": {"calculation": "the vibrations' shifts with pressure"}, "method": {"name": "the vibrations' shifts with pressure, for the crystal as relaxed in r²SCAN+U (U = 2.3 eV on Co)", "program": "dft"}, "notes": ["The remaining notes are on the crystal's structure and ground state.", "In our tests on five chlorides and bromides, the gap in r²SCAN with a U was up to 1.5 eV too narrow. We have tested no fluoride, whose gap may be several eV too narrow.", "r²SCAN+U can choose the wrong magnetic order, or give one to a crystal that really has none."], "caution": "Some of these results are doubtful; see the notes after them.", "structure": {"cell": {"a": 9.134, "b": 6.704, "c": 7.792, "beta": 116.32}, "sites": [["Na", "2a", 0, 0, 0], ["Co", "2c", 0, 0, 0.5], ["Zr", "4i", 0.4943, 0, 0.7646], ["F", "2d", 0, 0.5, 0.5], ["F", "4g", 0, 0.328, 0], ["F", "4i", 0.2467, 0, 0.6502], ["F", "4i", 0.2672, 0, 0.1078], ["F", "8j", 0.0167, 0.2039, 0.3109]], "relaxed_in": "r²SCAN+U (U = 2.3 eV on Co)", "starting_structure": "a measured one from the Crystallography Open Database"}, "ground_state": {"method": "r²SCAN+U", "program": "dft", "energy_above_hull_meV_per_atom": 6, "magnetic_order": "antiferromagnetic", "kind_of_order_is_decided_in_this_method": false}, "notes_on_the_results": {"notes": ["No shifts with pressure are given, since the cell's shape doesn't follow smoothly.", "The remaining notes are on the crystal's structure and ground state.", "The magnetic order is undecided, since the lowest states are too close to rank with confidence.", "The gap depends on the order: in r²SCAN+U and on the same k-points, another state, with a net moment of 3.0 μB per formula unit, has a gap that is 0.06 eV narrower."]}, "run_times": {"this_calculation": ["r²SCAN+U relaxation in a fixed cell, 11 runs (30 atoms, 96 k-points, spin-polarised): from 84 s (3 steps) to 4.6 min (5 steps) on 16 vCPUs (AMD EPYC), summing to 34 min."]}}